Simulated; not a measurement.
{"formula": "MgTaB4", "space_group": "P6/mmm", "property": "optical response and colour of a metal", "method": {"name": "r²SCAN", "program": "our DFT code", "known_error": "In our tests on 21 metals, its reflectance near 633 nm missed the measured one by 4 percentage points in the median, but by 19 to 28 in copper, TiN and AuAl₂, and in an earlier test by 38 in VN."}, "notes": ["The spectrum is that of independent particles, without local fields or spin–orbit coupling. The free electrons' damping isn't calculated, but taken as 0.1 eV. The transitions between bands are smeared by 0.1 eV, and their lifetimes, which would smooth peaks and dips, are left out.", "A reflectance is a flat surface's at normal incidence, and the colour is that of its mirror reflection in daylight. They and ε are means over polarisations. The film is free-standing and has that mean ε, and the sunlight is AM1.5G. The sphere is far smaller than the wavelength, and a value for a range is a mean over photon energy.", "The lowest plasmon is taken as the first energy at which ε₁ rises through zero with an ε₂ under 2, or under 5 if that zero is sharp. The strongest peak of energy loss can lie far higher."], "values": {"unscreened_plasma_energy_of_free_electrons_eV": 5.7, "least_unscreened_plasma_energy_over_polarisations_eV": 5.08, "polarisation_of_plasmon_and_onset": "across c", "lowest_plasmon_eV": 6.03, "interband_onset_eV": 0.58, "reflectance_percent": {"450 nm": 40, "550 nm": 48, "633 nm": 52, "650 nm": 52}, "permittivity_at_633_nm": {"ε1": 3.3, "ε2": 20}, "interband_ε2": {"0.5 eV": 0.28, "0.75 eV": 2.1, "1 eV": 4.8, "1.25 eV": 9.5, "1.5 eV": 15, "2 eV": 19, "3 eV": 10, "5 eV": 9.5}, "colour_CIELAB": {"L*": 75, "a*": 1, "b*": 9, "C*": 9}, "sunlight_absorbed_by_an_opaque_piece_percent": 48, "daylight_through_a_10_nm_film_percent": 29, "width_of_hyperbolic_range_eV": 0.0, "absorption_of_a_small_sphere_in_water_um2_per_um3": {"400 to 700 nm": 16, "700 to 1350 nm": 8.1}, "mean_interband_ε2_from_800_to_2500_nm": 6.4}, "structure": {"cell": {"a": 3.038, "c": 7.02}, "sites": [["Mg", "1a", 0, 0, 0], ["Ta", "1b", 0, 0, 0.5], ["B", "4h", "1/3", "2/3", 0.2571]], "relaxed_in": "r²SCAN", "starting_structure": "a calculated one, made by putting other elements into a structure from the Materials Project or the Crystallography Open Database and relaxing it with the learned potential PET-OMat"}, "ground_state": {"method": "r²SCAN", "program": "our DFT code", "energy_above_hull_meV_per_atom": 36, "magnetic_order": "none"}, "repeats": [{"of": "a metal's optical spectrum", "report": ["Optical spectrum by independent particles, in VASP with r²SCAN, on the structure that r²SCAN relaxed in our DFT code, without local fields or spin–orbit coupling. It takes from our DFT code what the highest bands add to ε₁. The free electrons' damping isn't calculated, but taken as 0.1 eV. VASP smears the transitions by 0.15 eV, against 0.1 in our DFT code, so more of the lowest ones' absorption can show at 0.5 eV.", "The free electrons' plasma energy is 5.67 eV (6.0 across c and 5.0 along c). The plasmon is given for light polarised across c, where the crystal conducts best. That polarisation's ε₁ first rises through zero at 1.17 eV, but with an ε₂ of 13 that is too damped to count as a plasmon. That polarisation has no plasmon up to 22 eV. By axis, the lowest plasmons are: none under 8 eV (a zero at 1.17 eV is too damped) across c and 1.13 eV along c.", "The transitions between bands give a mean ε₂ of 0.95 at 0.5 eV, 6.2 at 1 eV, 18 at 2 eV, 10 at 3 eV and 9.8 at 5 eV. Up to 8 eV, it has peaks of 20 at 1.7 eV, 12 at 3.5 eV and 8.3 at 6.6 eV. For light polarised across c, their ε₂ first reaches 1 at 0.45 eV.", "At 633 nm (1.96 eV) the mean ε is 4.4 + 18i, which carries no surface plasmon at this wavelength, so that the quality −ε₁/ε₂ counts as 0, and a flat surface reflects 49%, as a mean over polarisations.", "It reflects 39% at 450 nm, 49% at 550 nm and 49% at 650 nm. In daylight that is a lightness L* of 75, with a* = −2 (red is positive and green negative) and b* = 10 (yellow is positive and blue negative), for a chroma of 10.", "An opaque piece absorbs 49% of sunlight (AM1.5G), and a free film 10 nm thick, with its ε averaged over directions, would pass 28% of daylight.", "A sphere of it in water, far smaller than the wavelength, has a cross-section for absorption, in μm² for each μm³, of 16 from 400 to 700 nm and 7.9 from 700 to 1350 nm, as means over photon energy. Between 0.5 and 5 eV its most prominent peak is at 1.07 eV, where it is 15 and ε is −2.8 + 4.3i for the polarisation that absorbs most. By 5 eV it has risen further, to 39. The sphere's plasmon needs ε₁ near −3.5 and a small ε₂.", "From 800 to 2500 nm the transitions between bands give a mean ε₂ of 6.7. Within that range their ε₂ is 0.95 at 0.5 eV, 2.6 at 0.75 eV, 6.2 at 1 eV, 9.2 at 1.25 eV and 14 at 1.5 eV.", "From 4.97 eV to 6.07 eV, ε₁ is negative for one polarisation and positive for another, and that is the widest of several such stretches. But to count as hyperbolic it has to be larger in size than ε₂ in both, and no such range is 0.05 eV wide. Within that stretch it comes nearest at 5.68 eV, where ε is −2.9 + 6.2i across c and 7.4 + 8.1i along c.", "These values are from the mean of the spectra on several k-meshes, whose plasma energies are 5.6, 5.7 and 5.7 eV."]}], "notes_on_the_results": {"notes": ["The free electrons' plasma energy is 5.70 eV (6.0 across c and 5.1 along c). The plasmon is given for light polarised across c, where the crystal conducts best. That polarisation's ε₁ first rises through zero at 1.14 eV, but with an ε₂ of 11 that is too damped to count as a plasmon. The lowest zero that is sharp, or has little loss, is the plasmon at 6.03 eV. By axis, the lowest plasmons are: 6.03 eV (a zero at 1.14 eV is too damped) across c and 1.14 eV along c.", "Up to 8 eV, the mean ε₂ of the transitions between bands has local peaks of 20 at 1.9 eV, 12 at 3.6 eV and 8.3 at 6.6 eV. For light polarised across c, the ε₂ of the transitions between bands first reaches 1 at 0.58 eV. A clear window, in which it stays under 1 just above the plasmon, is looked for only where the plasmon lies under 5 eV.", "Between 0.5 and 5 eV, a small sphere of it in water absorbs with its most prominent peak at 1.07 eV, where its cross-section for each volume is 17 μm² per μm³ and ε is −3.1 + 3.8i for the polarisation that absorbs most. By 5 eV that cross-section has risen further, to 41. The sphere's plasmon needs ε₁ near −3.5 and a small ε₂.", "From 4.86 eV to 6.03 eV, ε₁ is negative for one polarisation and positive for another, and that is the widest of several such stretches. But to count as hyperbolic it has to be larger in size than ε₂ in both, and no such range is 0.05 eV wide. Within that stretch it comes nearest at 5.60 eV, where ε is −3.3 + 6.9i across c and 6.9 + 7.6i along c."]}, "run_times": {"this_property": ["Our DFT code, r²SCAN single point with independent-particle optics (6 atoms, 1,176 k-points, 44 bands, k·p interpolation between the k-points): 47 s on 4 vCPUs (Intel Xeon)."]}}